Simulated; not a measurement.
{"formula": "NH5FeP3O10", "space_group": "C2/c", "property": "Bader charges", "method": {"name": "r²SCAN+U (U = 2.5 eV on Fe), with Bader's analysis of the density", "program": "our DFT code", "known_error": "In our tests on over 100 crystals, our DFT code's and VASP's mean charges of an element differed by 0.01 e in the median, and by about 0.3 e at most, in perchlorates, where our DFT code's match a calculation with all the electrons."}, "notes": ["Sites are numbered by element in the order of the structure's list, and are given only where an element's atoms differ by 0.05 e or more.", "A Bader charge is not an oxidation state: in a salt it's usually smaller, and in an alloy it also counts how the atoms share the space.", "Our own script averages the atoms' charges, and gives any maximum of the density on a bond between two like atoms of a non-metal or metalloid to those atoms.", "The remaining notes are on the crystal's structure and ground state.", "In our tests on oxides, the gap in r²SCAN with a U missed measured ones by 0.5 eV on average, and was about as often too wide as too narrow.", "r²SCAN+U can choose the wrong magnetic order, or give one to a crystal that really has none."], "values": {"mean_charges_e": {"N": -1.15, "H": 0.54, "Fe": 2.09, "P": 3.89, "O": -1.53}, "charges_of_unlike_sites_e": {"H1": 0.68, "H2": 0.48, "H3": 0.53, "O1": -1.51, "O2": -1.6, "O3": -1.51, "O4": -1.52, "O5": -1.52}, "mean_basin_volumes_Å3": {"N": 15.2, "H": 2.6, "Fe": 7.4, "P": 2.9, "O": 16.6}}, "structure": {"cell": {"a": 12.204, "b": 8.275, "c": 9.579, "beta": 113.39}, "sites": [["N", "4e", 0, 0.5508, 0.25], ["H", "4c", 0.25, 0.25, 0], ["H", "8f", 0.0092, 0.4771, 0.3392], ["H", "8f", 0.0754, 0.3778, 0.78], ["Fe", "4d", 0.25, 0.25, 0.5], ["P", "4e", 0, 0.1183, 0.25], ["P", "8f", 0.2125, 0.0728, 0.7934], ["O", "8f", 0.0736, 0.2139, 0.3887], ["O", "8f", 0.0812, 0.004, 0.1995], ["O", "8f", 0.1877, 0.2221, 0.8704], ["O", "8f", 0.2121, 0.4474, 0.5945], ["O", "8f", 0.2402, 0.3877, 0.3252]], "relaxed_in": "r²SCAN+U (U = 2.5 eV on Fe)", "starting_structure": "a calculated one from the Materials Project"}, "ground_state": {"method": "r²SCAN+U", "program": "our DFT code", "energy_above_hull_meV_per_atom": 0, "magnetic_order": "antiferromagnetic"}, "notes_on_the_results": {"notes": ["The basins leave out 5% of the cell, where the density is under 0.001 electrons per bohr³."]}, "run_times": {"this_property": ["Our DFT code, r²SCAN+U single point with Bader charges (40 atoms, 84 k-points, spin-polarised): 1.9 min on 16 vCPUs (AMD EPYC)."]}}